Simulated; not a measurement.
{"formula": "Ag2InGaS4", "space_group": "I-4", "property": "elastic stiffness", "method": {"name": "r²SCAN, from the stresses under strains of about 1% with the atoms relaxed, at 0 K", "program": "dft", "known_error": "In our tests of r²SCAN on semiconductors and insulators without moments, the bulk modulus was typically 6% from the measured one (167 crystals), and the shear modulus 4%, mostly too high (57)."}, "notes": ["The constants are the independent ones, in Voigt's notation, with x along a and y in the plane of a and b.", "The first three moduli are a polycrystal's, as Hill's means of Reuss's and Voigt's bounds, and they give the sound speeds and the Debye temperature. The hydrostatic bulk modulus is a single crystal's, in the limit of zero pressure. The minimum conductivity is Cahill's estimate of what vibrations alone would carry in the same solid fully disordered, at high temperature, and isn't the crystal's.", "An elastically stable crystal can still have unstable vibrations.", "The remaining notes are on the crystal's structure and ground state.", "r²SCAN puts Cu's and Ag's filled d levels too high, so such a compound's gap is typically 0.6 to 1.1 eV too narrow, and can close."], "values": {"bulk_modulus_GPa": 63.3, "shear_modulus_GPa": 17.3, "young_modulus_GPa": 47.5, "poisson_ratio": 0.37, "elastically_stable": true, "elastic_constants_GPa": {"C11": 79.6, "C12": 56.5, "C13": 56.0, "C33": 73.8, "C44": 22.2, "C66": 27.4, "C16": 0.3}, "density_g_per_cm3": 4.76, "hydrostatic_bulk_modulus_GPa": 63.2, "bulk_modulus_bounds_GPa": [63.2, 63.3], "shear_modulus_bounds_GPa": [15.9, 18.7], "universal_anisotropy_index": 0.87, "bulk_over_shear_modulus": 3.66, "young_moduli_along_x_y_z_GPa": [31.8, 31.8, 27.7], "linear_compressibilities_along_x_y_z_per_TPa": [4.72, 4.72, 6.39], "longitudinal_sound_speed_km_per_s": 4.26, "transverse_sound_speed_km_per_s": 1.91, "mean_sound_speed_km_per_s": 2.15, "debye_temperature_K": 225, "minimum_lattice_thermal_conductivity_W_per_m_K": 0.55}, "structure": {"cell": {"a": 5.824, "c": 10.872}, "sites": [["Ag", "2a", 0, 0, 0], ["Ag", "2c", 0, 0.5, 0.25], ["In", "2b", 0, 0, 0.5], ["Ga", "2d", 0, 0.5, 0.75], ["S", "8g", 0.2244, 0.2653, 0.6316]], "relaxed_in": "r²SCAN", "starting_structure": "a calculated one from the Materials Project"}, "ground_state": {"method": "r²SCAN", "program": "dft", "energy_above_hull_meV_per_atom": 0, "magnetic_order": "none"}, "run_times": {"this_property": ["r²SCAN relaxation in a fixed cell for the elastic constants, 4 runs (8 atoms, 5×5×5 k-mesh): from 13 s (5 steps) to 90 s (7 steps) on 16 vCPUs, summing to 2.6 min.", "r²SCAN relaxation in a fixed cell for the elastic constants (8 atoms, 5×5×5 k-mesh, 2 steps): 12 s on 4 vCPUs (AMD EPYC).", "Together these used 42 vCPU-minutes."]}}